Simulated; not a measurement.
{"formula": "HoFe5P3", "space_group": "Pnma", "property": "relaxed structure and formation energy", "method": {"name": "r²SCAN", "program": "our DFT code", "known_error": "On magnetic metals in our tests, it missed measured formation enthalpies by 0.08 eV per atom and volumes by 2% on average. Its competing phases and elements may have used any of our builds. Put on one zero, their energies agreed within 0.13 meV per atom in nine of ten, but about one magnetic run in fifty ended in another state."}, "notes": ["A learned potential took the relaxation's first steps, and DFT finished it. No distortion of lower symmetry was looked for, except any that an order of spins or orbitals brings, so the crystal may be unstable against one.", "The hull is built from a list of measured and predicted phases of these elements, in the same method. Most of those were relaxed by a learned potential and then loosely by DFT, which in a few left the potential's cell as it was.", "The states at the Fermi level are averaged over about 0.1 eV.", "A label such as Fe1 counts that element's sites, in the structure's order.", "Our list of phases has no other structure of this formula, so none was compared.", "Ho is calculated as trivalent, with its 4f electrons held in the core, so their moment and levels are left out. Its PAW file is pslibrary's, regenerated with an added f projector that was set by agreement with VASP.", "Holding 4f in the core leaves false steps in formation energy from one lanthanide to the next. The energy above the hull mostly cancels these steps. r²SCAN puts the magnetic metals Cr, Fe and Co too low in energy beside many of their compounds, so one that has been made can seem unstable, most of all where that element is among its competing phases. In our tests, the formation energies of CoSb, Co₂P, Zr₂Co, HfCo₂, FeGe, FeSi and Cr₃Si lay about 0.1 to 0.2 eV per atom above measured ones, but those of Pt's alloys with Cr or Fe (CrPt₃, FePt, FePt₃ and Fe₃Pt) lay about as far below. A frozen 4f shell overstates the lanthanides' contraction.", "r²SCAN can give a metal moments that are too large, or that the real one lacks, and can choose the wrong order."], "values": {"formation_energy_eV_per_atom": -0.632, "energy_above_hull_meV_per_atom": 11, "band_gap_eV": 0.0, "states_at_fermi_level_per_eV_per_atom": 0.46, "unenhanced_sommerfeld_coefficient_mJ_per_K2_per_mol_of_atoms": 1.08, "density_g_per_cm3": 7.51, "volume_Å3_per_atom": 13.19, "magnetic_order_without_4f_moments": "antiferromagnetic", "kind_of_order_is_decided_in_this_method": true, "net_moment_without_4f_moments_μB_per_formula_unit": 0.0, "dimensions_of_bonding": 3, "is_polar": false, "nearest_neighbours_Å": {"Fe–P": 2.27, "Ho–P": 2.81}, "neighbours": {"Ho": "6 P at 2.81 Å, 12 Fe at 3.08 to 3.59 Å and 2 Ho at 3.61 Å [HoP₆ trigonal prism]", "Fe1, Fe2 and Fe5": "4 P at 2.31 to 2.41 Å, 5 Fe at 2.53 to 2.83 Å and 3 Ho at 3.09 to 3.21 Å [FeP₄ tetrahedron, angles 100 to 115°]", "Fe3": "4 P (1 at 2.27, 1 at 2.29 and 2 at 2.33 Å), 7 Fe (4 at 2.53, 1 at 2.80 and 2 at 2.88 Å) and 1 Ho at 3.08 Å [FeP₄ tetrahedron, angles 94 to 118°]", "Fe4": "5 P (1 at 2.37, 2 at 2.54 and 2 at 2.56 Å) and 8 Fe at 2.75 to 2.88 Å", "P1 and P2": "7 Fe at 2.27 to 2.56 Å and 2 Ho at 2.81 Å", "P3": "7 Fe at 2.35 to 2.38 Å and 2 Ho at 2.81 Å"}, "lowest_mixture_of_other_formulas": [{"formula": "Fe3P", "space_group": "I-4", "share_of_atoms": 0.667, "formation_energy_eV_per_atom": -0.264, "structure_is_from": "the Materials Project"}, {"formula": "HoP", "space_group": "Fm-3m", "share_of_atoms": 0.222, "formation_energy_eV_per_atom": -1.876, "structure_is_from": "the Materials Project"}, {"formula": "FeP", "space_group": "Pnma", "share_of_atoms": 0.111, "formation_energy_eV_per_atom": -0.45, "structure_is_from": "the Materials Project"}], "energy_above_that_mixture_meV_per_atom": 11}, "structure": {"cell": {"a": 12.261, "b": 3.613, "c": 10.719}, "sites": [["Ho", "4c", 0.2079, 0.25, 0.0869], ["Fe", "4c", 0.1832, 0.25, 0.7893], ["Fe", "4c", 0.19, 0.25, 0.3801], ["Fe", "4c", 0.435, 0.25, 0.9633], ["Fe", "4c", 0.4764, 0.25, 0.2203], ["Fe", "4c", 0.4962, 0.25, 0.5892], ["P", "4c", 0.1161, 0.25, 0.5878], ["P", "4c", 0.3784, 0.25, 0.7619], ["P", "4c", 0.3795, 0.25, 0.4121]], "relaxed_in": "r²SCAN", "before_relaxation": {"source": "a calculated one from the Materials Project", "space_group": "Pnma", "cell": {"a": 11.815, "b": 3.645, "c": 10.285}, "sites": [["Ho", "4c", 0.2048, 0.25, 0.0812], ["Fe", "4c", 0.1768, 0.25, 0.7808], ["Fe", "4c", 0.2008, 0.25, 0.3765], ["Fe", "4c", 0.4327, 0.25, 0.9632], ["Fe", "4c", 0.4881, 0.25, 0.2077], ["Fe", "4c", 0.4903, 0.25, 0.5947], ["P", "4c", 0.1128, 0.25, 0.5784], ["P", "4c", 0.3717, 0.25, 0.766], ["P", "4c", 0.3957, 0.25, 0.3996]]}}, "notes_on_the_results": {"notes": ["Through its 6 P, Ho shares faces with 2 Ho, edges with 12 Fe, and corners with 18 Fe. Through their 4 P, Fe1, Fe2 and Fe5 each share edges with 3 Ho and 5 Fe, and corners with 2 Ho and 14 Fe (Fe–P–Fe 98 to 142°). Through its 4 P, Fe3 shares edges with 1 Ho and 7 Fe, and corners with 6 Ho and 10 Fe (Fe–P–Fe 98 to 138°). Through its 5 P, Fe4 shares edges with 2 Ho and 10 Fe, and corners with 6 Ho and 10 Fe (Fe–P–Fe 112 to 139°).", "The formation energy is relative to hcp Ho (taken without spin, though weak 5d moments would lower that metal by about 20 meV per atom in r²SCAN with 4f frozen), ferromagnetic bcc Fe and black P (measured enthalpies usually start from red P or else from white P, which lies higher).", "The relaxed crystal is itself among the listed phases, one from the Materials Project, and the Materials Project or the COD lists a sample in its space group."]}, "run_times": {"relaxation_and_ground_state": ["The learned potential PET-OMat, first guess at the structure, which DFT may not use (36 atoms): 10 s on 4 vCPUs (Intel Xeon).", "Our DFT code, r²SCAN single point (36 atoms, 24 k-points, spin-polarised): 67 s on 4 vCPUs (AMD EPYC).", "Our DFT code, r²SCAN single point, 110 runs: from 11 s (36 atoms, 108 k-points, light settings) to 4.9 min (36 atoms, 108 k-points, spin-polarised, light settings) on 16 vCPUs, summing to 2.7 h.", "Our DFT code, r²SCAN relaxation, 11 runs (36 atoms): from 36 s (90 k-points, 7 steps) to 6.2 min (84 k-points, spin-polarised, 20 steps) on 16 vCPUs, summing to 31 min.", "Our DFT code, r²SCAN single point (36 atoms, 108 k-points, spin-polarised, light settings): 6.6 min on 16 vCPUs (AMD EPYC).", "Our DFT code, r²SCAN single point, 3 runs (36 atoms, 108 k-points, spin-polarised, light settings): 9.8 to 27 min each on 32 vCPUs, summing to 51 min.", "Our DFT code, r²SCAN single point, with its SCF unconverged, 3 runs (36 atoms, 108 k-points, spin-polarised, light settings): 11 to 13 min each on 16 vCPUs (AMD EPYC), summing to 36 min.", "Our DFT code, r²SCAN single point with band energies (36 atoms, 180 k-points, bands at 164 k-points, spin-polarised): 2.2 min on 16 vCPUs (AMD EPYC).", "Together these used 90 vCPU-hours."]}}